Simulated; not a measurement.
{"property": "binding energies and charge levels of a defect pair", "host": "α-Al₂O₃", "formula": "Al2O3", "space_group": "R-3c", "defect": "Si on a site of Al next to Ti on a site of Al", "symbol": "Si_Al–Ti_Al", "method": "The defects' values and the gaps are calculated by DFT, and not measured. The main ones are the hybrid HSE06's, with PBE0's and r²SCAN's beside them where those were obtained. The program is the DFT code, a plane-wave PAW code, at 420 eV, with one mean-value k-point in each supercell. In every functional the cell is held at r²SCAN's lattice, and the host's sites and the distances between them are r²SCAN's. At each charge r²SCAN relaxed many starts in the small cell (sites, bonds made or broken, spins and random moves), and the best of those in the main cell. HSE06 then relaxed the best few at the charges that might be stable, with further starts where a carrier might settle on one atom. PBE0, whose gap is wider, relaxed HSE06's lowest states again. Charged cells have Kumagai and Oba's correction (Phys. Rev. B 89, 195205), by our own code, with the static permittivity. Band edges are the perfect crystal's in the same functional, a hybrid's from a coarse mesh plus r²SCAN's change to a fine one, and they aren't shifted to the measured gap. As a check of the size, r²SCAN's lowest structures were relaxed again in the large cell. There is no spin–orbit coupling, dispersion term or vibrational energy. Each run's spin is collinear and fixed. Open shells with no net spin were tried only on dangling bonds in a covalent crystal, or where some moments had turned over by themselves. Holes on separate anions were mostly tried only with parallel spins, so their net spin is undecided.", "known_error": "Against 60 measured levels of pairs, most of them in Si and none a deep one in an oxide, this method's HSE06 missed by 0.09 eV on average and by at most 0.42, so close levels or spins may be in the wrong order, and 14 of the 60 came out metastable or at or beyond a band's edge. Against 18 measured binding energies HSE06 missed by 0.21 eV on average and by at most 0.74, nearly always binding too strongly. Other functionals' values weren't checked against measurements. Levels in wide-gap oxides and nitrides are probably less sure, since they move with the share of exact exchange. The large cell moved about 95% of r²SCAN's levels and bindings by 0.09 eV or less, though it tends to move a layered host's further. Searching 61 defects again, with three times the random moves, found a lower state in HSE06 for 5 of them, by 0.2 to 0.5 eV, and at 7 of 183 stable charges.", "definitions": "The two parts are nearest neighbours of their kinds of site, and an interstitial lies beside its partner or on an atom beside it. A binding energy is the separate parts' energy less the pair's, so it's positive where they attract. At a fixed charge the parts share it in the cheapest way that their counted states allow, which may leave a hole (h⁺) or an electron (e⁻) to the crystal. At a given Fermi level each has its own stable charge, and electrons come and go at that level. A neutral defect is the lowest of its neutral state and its charged ones with their carriers given to the crystal, at the band's edge or self-trapped. Each charge has the lowest sites, shape and spin that were found for it, so a level may join states on unlike sites. Levels are thermodynamic. Stable charges, structures and unlabelled values are HSE06's. A level at or just beyond an edge is of a localised state, and may lie inside the real gap, above all where HSE06's is too narrow. Another functional's values are for the same charges, from its own valence band, and may lie outside its own gap. They're left out where no such state was obtained in it, or its lowest isn't counted. A state isn't counted if a carrier has over 30% of its weight spread on the far half of the atoms, so shallow, hydrogen-like levels are missing, and such a donor or acceptor shows as charged across the gap. Nor is one in which the host breaks down at an extreme charge, by joining its anions with more holes than the parts bring or by further atoms leaving their sites, though most that have a milder charge's shape do count, as do most pairs with v_O at +2. Such states weren't searched in full. A state's energy is its cell's less the perfect cell's, with its electrons exchanged at the valence band's top and no reservoir for its atoms. Its nearest atoms are in Å from its middle. An atom's moment is the spin in its share of the cell, which can be a neighbour's dangling bond's. A small v is a vacancy.", "notes_with_values_in_HSE06_unless_they_name_another_method": ["Some of these results are doubtful; see the notes after them."], "band_gap_eV": {"HSE06": 8.11, "PBE0": 8.86, "r2SCAN": 7.14}, "binding_energies": {"at_fixed_charge": [{"reaction": "Si_Al(+1) + Ti_Al(+1) → Si_Al–Ti_Al(+2)", "binding_eV": {"HSE06": -0.36, "PBE0": -0.36, "r2SCAN": -0.35, "r2SCAN_in_the_large_cell": -0.35}}, {"reaction": "Si_Al(+1) + Ti_Al(0) → Si_Al–Ti_Al(+1)", "binding_eV": {"HSE06": 0.12, "PBE0": 0.12, "r2SCAN": 0.13, "r2SCAN_in_the_large_cell": 0.12}}, {"reaction": "Si_Al(+1) + Ti_Al(-1) → Si_Al–Ti_Al(0)", "binding_eV": {"HSE06": 0.56, "PBE0": 0.56, "r2SCAN": 0.57, "r2SCAN_in_the_large_cell": 0.55}}, {"reaction": "Si_Al(0) + Ti_Al(-1) → Si_Al–Ti_Al(-1)", "binding_eV": {"HSE06": 1.07, "r2SCAN": 1.11}}, {"reaction": "Si_Al(-1) + Ti_Al(-1) → Si_Al–Ti_Al(-2)", "binding_eV": {"HSE06": 0.22, "PBE0": 0.22, "r2SCAN": 0.31, "r2SCAN_in_the_large_cell": 0.32}}, {"reaction": "Si_Al(-2) + Ti_Al(-1) → Si_Al–Ti_Al(-3)", "binding_eV": {"HSE06": -0.08, "PBE0": -0.08, "r2SCAN": 0.05, "r2SCAN_in_the_large_cell": 0.05}}, {"reaction": "Si_Al(-3) + Ti_Al(-1) → Si_Al–Ti_Al(-4)", "binding_eV": {"HSE06": -0.25, "PBE0": -0.26, "r2SCAN": 0.1, "r2SCAN_in_the_large_cell": 0.18}}], "by_fermi_level_in_HSE06": [{"fermi_level": "the valence band's top", "reaction": "Si_Al(+1) + Ti_Al(+1) → Si_Al–Ti_Al(+2)", "binding_eV": {"HSE06": -0.36}}, {"fermi_level": "mid-gap", "reaction": "Si_Al(+1) + Ti_Al(+1) + e⁻ → Si_Al–Ti_Al(+1)", "binding_eV": {"HSE06": 0.11}}, {"fermi_level": "the conduction band's bottom", "reaction": "Si_Al(-3) + Ti_Al(-1) → Si_Al–Ti_Al(-4)", "binding_eV": {"HSE06": -0.25}}], "between_neutral_defects_in_HSE06": {"binding_eV": {"HSE06": 1.97}, "with_their_carriers_in_the_crystal": []}, "further_apart_in_r2SCAN": {"charge": 2, "about": "Some pairings beyond nearest neighbours, on the nearest pair's kinds of site, each relaxed once at its spin, with no search. A negative energy means that it's bound more strongly.", "pairings": [{"sites_apart_Å": 3.85, "energy_above_the_nearest_pair_eV": {"r2SCAN": 0.01}}]}}, "stable_charges_in_HSE06": [2, 1, 0, -1, -2, -3, -4], "charge_transition_levels": [{"transition": "(+2/+1)", "above_valence_band_eV": {"HSE06": 3.59, "PBE0": 3.97, "r2SCAN": 3.13, "r2SCAN_in_the_large_cell": 3.14}, "below_conduction_band_in_HSE06_eV": 4.52}, {"transition": "(+1/0)", "above_valence_band_eV": {"HSE06": 5.81, "PBE0": 6.19, "r2SCAN": 5.08, "r2SCAN_in_the_large_cell": 5.09}, "below_conduction_band_in_HSE06_eV": 2.3}, {"transition": "(0/-1)", "above_valence_band_eV": {"HSE06": 7.15, "PBE0": 7.53, "r2SCAN": 6.24, "r2SCAN_in_the_large_cell": 6.22}, "below_conduction_band_in_HSE06_eV": 0.96}, {"transition": "(-1/-2)", "above_valence_band_eV": {"HSE06": 7.28, "PBE0": 7.66, "r2SCAN": 6.6, "r2SCAN_in_the_large_cell": 6.58}, "below_conduction_band_in_HSE06_eV": 0.83}, {"transition": "(-2/-3)", "above_valence_band_eV": {"HSE06": 8.04, "PBE0": 8.43, "r2SCAN": 7.14, "r2SCAN_in_the_large_cell": 7.11}, "below_conduction_band_in_HSE06_eV": 0.07}, {"transition": "(-3/-4)", "above_valence_band_eV": {"HSE06": 8.06, "PBE0": 8.45, "r2SCAN": 7.24, "r2SCAN_in_the_large_cell": 7.21}, "below_conduction_band_in_HSE06_eV": 0.05}], "parts_alone": {"Si_Al": {"stable_charges_in_HSE06": [1, -1, -2, -3], "charge_transition_levels": [{"transition": "(+1/-1)", "above_valence_band_eV": {"HSE06": 7.04, "PBE0": 7.43, "r2SCAN": 6.29, "r2SCAN_in_the_large_cell": 6.29}, "below_conduction_band_in_HSE06_eV": 1.06}, {"transition": "(-1/-2)", "above_valence_band_eV": {"HSE06": 7.74, "PBE0": 8.12, "r2SCAN": 6.89, "r2SCAN_in_the_large_cell": 6.83}, "below_conduction_band_in_HSE06_eV": 0.37}, {"transition": "(-2/-3)", "above_valence_band_eV": {"HSE06": 7.89, "PBE0": 8.27, "r2SCAN": 7.28, "r2SCAN_in_the_large_cell": 7.34}, "below_conduction_band_in_HSE06_eV": 0.22}], "levels_of_metastable_charges_between": [{"transition": "(+1/0)", "above_valence_band_eV": {"HSE06": 7.66, "r2SCAN": 6.78}, "below_conduction_band_in_HSE06_eV": 0.45}, {"transition": "(0/-1)", "above_valence_band_eV": {"HSE06": 6.43, "r2SCAN": 5.79}, "below_conduction_band_in_HSE06_eV": 1.68}]}, "Ti_Al": {"stable_charges_in_HSE06": [1, 0, -1], "charge_transition_levels": [{"transition": "(+1/0)", "above_valence_band_eV": {"HSE06": 4.07, "PBE0": 4.45, "r2SCAN": 3.61, "r2SCAN_in_the_large_cell": 3.61}, "below_conduction_band_in_HSE06_eV": 4.04}, {"transition": "(0/-1)", "above_valence_band_eV": {"HSE06": 6.25, "PBE0": 6.63, "r2SCAN": 5.53, "r2SCAN_in_the_large_cell": 5.52}, "below_conduction_band_in_HSE06_eV": 1.86}]}}, "states": [{"method": "HSE06", "charge": 2, "stable_for_fermi_levels_eV": [0.0, 3.59], "net_spin_μB": 0, "structure": "One Si lies on a 6-fold site of Al, with 6 O at 1.76 to 1.87 Å. One Ti lies on a 6-fold site of Al, with 6 O at 1.83 to 2.13 Å. Those two atoms are 3.60 Å apart.", "energy_eV": {"HSE06": -2064.513}, "of_which_Kumagai_Oba_correction_eV": 0.838, "nearest_atoms": ["Si -0.01 -1.39 -1.14", "Ti 0.01 1.39 1.14", "O -0.86 -2.67 -0.29", "O 1.53 -1.45 -0.29", "O -0.73 0.01 -0.30", "O 0.75 2.86 1.94", "O 0.69 -2.60 -2.35", "O 0.90 -0.04 1.93", "O -1.42 -1.37 -2.35", "O -1.68 1.26 1.91", "O 0.70 -0.16 -2.36", "O -0.73 2.63 -0.25", "O 1.46 1.35 -0.26"], "next_state_found": {"method": "HSE06", "higher_by_eV": {"HSE06": 0.05}, "net_spin_μB": 0, "structure": "One Si lies on a 6-fold site of Al, with 6 O at 1.75 to 1.86 Å. One Ti lies on a 6-fold site of Al, with 6 O at 1.85 to 2.02 Å. Those two atoms are 3.29 Å apart."}}, {"method": "HSE06", "charge": 1, "stable_for_fermi_levels_eV": [3.59, 5.81], "net_spin_μB": 1, "structure": "One Si lies on a 6-fold site of Al, with 6 O at 1.73 to 1.88 Å. One Ti lies on a 6-fold site of Al, with 6 O at 1.91 to 2.07 Å. Those two atoms are 3.28 Å apart. Its largest moments, in μB, are 0.87 on Ti.", "energy_eV": {"HSE06": -2060.925}, "of_which_Kumagai_Oba_correction_eV": 0.255, "nearest_atoms": ["Si 1.20 -0.71 -0.86", "Ti -1.20 0.71 0.86", "O 0.59 0.68 -0.04", "O 2.75 -0.79 -0.01", "O 0.33 -1.99 0.00", "O 1.88 -1.92 -2.07", "O -0.23 -0.69 -2.07", "O 1.90 0.52 -2.10", "O -2.18 2.13 0.03", "O -1.97 -0.91 0.01", "O -0.48 -0.61 2.25", "O -0.41 1.97 2.28", "O -2.71 0.71 2.28"], "next_state_found": {"method": "HSE06", "higher_by_eV": {"HSE06": 0.06}, "net_spin_μB": 1, "structure": "One Si lies on a 6-fold site of Al, with 6 O at 1.75 to 1.87 Å. One Ti lies on a 6-fold site of Al, with 6 O at 1.91 to 2.14 Å. Those two atoms are 3.58 Å apart. Its largest moments, in μB, are 0.87 on Ti."}}, {"method": "HSE06", "charge": 0, "stable_for_fermi_levels_eV": [5.81, 7.15], "net_spin_μB": 2, "structure": "One Si lies on a 6-fold site of Al, with 6 O at 1.75 to 1.90 Å. One Ti lies on a 6-fold site of Al, with 6 O at 2.02 to 2.14 Å. Those two atoms are 3.46 Å apart. Its largest moments, in μB, are 1.65 on Ti.", "energy_eV": {"HSE06": -2055.118}, "of_which_Kumagai_Oba_correction_eV": 0, "nearest_atoms": ["Si 1.19 0.71 -1.02", "Ti -1.19 -0.71 1.02", "O -0.10 0.82 0.14", "O 2.74 0.76 -1.87", "O 0.36 2.00 -1.91", "O 0.49 -0.71 -1.85", "O 1.95 1.93 0.20", "O 1.90 -0.55 0.21", "O -0.37 -2.36 0.20", "O -3.04 -0.57 0.21", "O 0.32 -0.69 2.51", "O -1.98 0.60 2.51", "O -1.95 -2.04 2.52"], "next_state_found": {"method": "HSE06", "higher_by_eV": {"HSE06": 0.07}, "net_spin_μB": 2, "structure": "One Si lies on a 6-fold site of Al, with 6 O at 1.72 to 1.88 Å. One Ti lies on a 6-fold site of Al, with 6 O at 2.02 to 2.19 Å. Those two atoms are 3.59 Å apart. Its largest moments, in μB, are 1.66 on Ti."}}, {"method": "HSE06", "charge": -1, "stable_for_fermi_levels_eV": [7.15, 7.28], "net_spin_μB": 1, "structure": "One Si lies on a 6-fold site of Al, with 3 O at 1.74 to 1.75 Å. One Ti lies 0.42 Å from a 6-fold site of Al, with 6 O at 2.00 to 2.18 Å and 1 Si at 2.40 Å. Those two atoms are 2.40 Å apart. Its largest moments, in μB, are 0.91 on Ti.", "energy_eV": {"HSE06": -2047.968}, "of_which_Kumagai_Oba_correction_eV": 0.092, "nearest_atoms": ["Si 0.00 0.01 -1.20", "Ti 0.00 -0.01 1.20", "O -0.88 1.34 -1.92", "O -0.70 -1.42 -1.92", "O 1.59 0.11 -1.92", "O 0.92 -1.59 0.38", "O 0.96 1.57 0.38", "O -1.85 0.05 0.40", "O -1.01 -1.43 2.47", "O -0.75 1.60 2.46", "O 1.77 -0.15 2.47"], "next_state_found": {"method": "HSE06", "higher_by_eV": {"HSE06": 0.26}, "net_spin_μB": 1, "structure": "One Si lies 0.33 Å from a 6-fold site of Al, with 3 O at 1.74 to 1.77 Å. One Ti lies 0.36 Å from a 6-fold site of Al, with 6 O at 1.85 to 2.27 Å and 1 Si at 2.39 Å. Those two atoms are 2.39 Å apart. Its largest moments, in μB, are 0.92 on Ti."}}, {"method": "HSE06", "charge": -2, "stable_for_fermi_levels_eV": [7.28, 8.04], "net_spin_μB": 2, "structure": "One Si lies between the sites, with 3 O at 1.68 to 1.74 Å. One Ti lies on a 6-fold site of Al, with 6 O at 2.01 to 2.15 Å. A 6-fold site of Al is empty, 1.32 Å from the Si and 3.20 Å from the Ti. Those two atoms are 2.68 Å apart. Its largest moments, in μB, are 1.59 on Ti.", "energy_eV": {"HSE06": -2040.692}, "of_which_Kumagai_Oba_correction_eV": 0.441, "nearest_atoms": ["Si -0.02 0.86 0.32", "Ti 0.03 -1.79 0.68", "O -1.08 -0.30 -0.27", "O 1.64 0.88 -0.17", "O -0.74 2.39 -0.11", "O 1.83 -1.67 -0.20", "O -0.82 -3.44 -0.21", "O -1.53 -1.78 2.08", "O 0.76 -0.41 -2.42", "O 0.75 2.27 -2.44", "O 0.73 -3.19 2.12", "O 0.98 -0.69 2.26", "O -1.58 0.95 -2.48", "Al 0.01 0.87 2.69", "Al -0.02 0.93 -3.47", "O -1.89 1.05 2.08", "O 1.00 2.47 2.08"], "next_state_found": {"method": "HSE06", "higher_by_eV": {"HSE06": 0.55}, "net_spin_μB": 2, "structure": "One Si lies 0.36 Å from a 6-fold site of Al, with 3 O at 1.75 to 1.79 Å. One Ti lies on a 6-fold site of Al, with 6 O at 1.95 to 2.23 Å and 1 Si at 2.43 Å. Those two atoms are 2.43 Å apart. Its largest moments, in μB, are 1.62 on Ti."}}, {"method": "HSE06", "charge": -3, "stable_for_fermi_levels_eV": [8.04, 8.06], "net_spin_μB": 3, "structure": "One Si lies 0.95 Å from a 6-fold site of Al, with 3 O at 1.76 to 1.99 Å. One Ti lies on a 6-fold site of Al, with 6 O at 2.02 to 2.15 Å. Those two atoms are 2.66 Å apart. Its largest moments, in μB, are 1.55 on Ti, 0.65 on Si and 0.11 on O.", "energy_eV": {"HSE06": -2032.654}, "of_which_Kumagai_Oba_correction_eV": 1.137, "nearest_atoms": ["Si 1.12 -0.62 -0.35", "Ti -1.12 0.62 0.35", "O 0.67 1.08 -0.51", "O 3.04 -0.77 -0.41", "O 0.17 -2.37 -0.42", "O -1.96 -1.01 -0.49", "O -2.14 2.19 -0.50", "O -0.36 1.99 1.79", "O -2.68 0.71 1.81", "O -0.62 -0.75 1.93", "Al 1.18 -0.67 2.09"], "next_state_found": {"method": "HSE06", "higher_by_eV": {"HSE06": 0.04}, "net_spin_μB": 3, "structure": "One Si lies between the sites, with 3 O at 1.70 to 1.84 Å. One Ti lies on a 6-fold site of Al, with 6 O at 2.08 to 2.18 Å, 1 Si at 2.48 Å and 1 Al at 2.63 Å. A 6-fold site of Al is empty, 1.30 Å from the Si and 3.14 Å from the Ti. Those two atoms are 2.48 Å apart. Its largest moments, in μB, are 1.99 on Ti, 0.27 on Si, 0.11 on O and 0.10 on O."}}, {"method": "HSE06", "charge": -4, "stable_for_fermi_levels_eV": [8.06, 8.11], "net_spin_μB": 2, "structure": "One Si lies 0.88 Å from a 6-fold site of Al, with 3 O at 1.80 to 2.26 Å. One Ti lies on a 6-fold site of Al, with 6 O at 2.02 to 2.19 Å and 1 Si at 2.35 Å. Those two atoms are 2.35 Å apart. Of the host's other atoms, these have drawn apart: Al–O from 1.97 to 2.60 Å and Al–O from 1.97 to 2.61 Å. Its largest moments, in μB, are 1.31 on Ti and 0.32 on Si.", "energy_eV": {"HSE06": -2024.596}, "of_which_Kumagai_Oba_correction_eV": 2.15, "nearest_atoms": ["Si 0.95 -0.56 -0.40", "Ti -0.95 0.56 0.40", "O 0.78 1.23 -0.40", "O 0.23 -2.44 -0.29", "O -1.94 -1.05 -0.37", "O -2.04 2.17 -0.41", "O -0.56 -0.80 2.05", "O -0.26 2.01 1.88", "O -2.57 0.70 1.87", "O 3.20 -0.77 -0.33", "Al 1.24 -0.63 1.96"], "next_state_found": {"method": "HSE06", "higher_by_eV": {"HSE06": 0.17}, "net_spin_μB": 2, "structure": "One Si lies 0.97 Å from a 6-fold site of Al, with 3 O at 1.75 to 2.21 Å. One Ti lies on a 6-fold site of Al, with 6 O at 2.06 to 2.19 Å, 1 Si at 2.36 Å and 1 Al at 2.54 Å. Those two atoms are 2.36 Å apart. Its largest moments, in μB, are 1.36 on Ti and 0.27 on Si."}}, {"method": "HSE06", "charge": -5, "stable_for_fermi_levels_eV": null, "net_spin_μB": 1, "structure": "One Si lies 0.83 Å from a 6-fold site of Al, with 2 O at 1.81 to 2.11 Å, 1 Al at 2.29 Å and 1 Ti at 2.34 Å. One Ti lies on a 6-fold site of Al, with 6 O at 2.00 to 2.21 Å and 1 Si at 2.34 Å. Those two atoms are 2.34 Å apart. Of the host's other atoms, these have drawn apart: O–Al from 1.97 to 2.81 Å, Al–O from 1.97 to 2.82 Å and Al–O from 1.97 to 2.71 Å. Its largest moments, in μB, are 1.01 on Ti and -0.13 on Si.", "energy_eV": {"HSE06": -2016.312}, "of_which_Kumagai_Oba_correction_eV": 3.443}], "search": {"charges_tried": [-6, -5, -4, -3, -2, -1, 0, 1, 2, 3], "r2SCAN_relaxations_in_the_small_cell": 599, "r2SCAN_relaxations_in_the_main_cell": 77, "HSE06_relaxations": 35}, "host_crystal": {"lattice": "relaxed in r²SCAN", "primitive_cell_Å": ["-4.7587 0.0000 0.0000", "2.3794 -4.1212 0.0000", "-2.3794 1.3737 4.3315"], "atoms_Å": ["Al -4.7587 0.0000 1.9243", "Al 0.0000 -2.7474 2.4072", "Al -2.3794 -1.3737 0.2415", "Al -2.3794 -1.3737 4.0901", "O -3.3008 0.0000 3.2487", "O -1.4579 -2.7474 1.0829", "O -3.1083 -2.8586 3.2487", "O -1.6504 0.1112 1.0829", "O -0.7289 -1.2626 3.2487", "O -4.0298 -1.4849 1.0829"], "static_permittivity_in_r2SCAN_xx_yy_zz": [9.3, 9.3, 11.3], "supercells": {"small": {"atoms": 80, "nearest_image_Å": 9.5}, "main": {"atoms": 190, "nearest_image_Å": 12.7, "matrix": [[-2, -3, -1], [0, 2, -1], [3, 0, -1]], "k_point": [0.23, -0.23, -0.25]}, "large": {"atoms": 380, "nearest_image_Å": 16.1}}}, "notes_on_the_results": {"notes_with_values_in_HSE06_unless_they_name_another_method": ["Si_Al–Ti_Al(-3) has another spin within 0.1 eV, so its spin is undecided.", "Si_Al(-2) has more electrons than such parts usually hold, near the conduction band, so some may be the host's own.", "Si_Al(-3) has more electrons than such parts usually hold, near the conduction band, so some may be the host's own."]}, "run_times": ["search of many r²SCAN relaxations, four at a time, in the small cell, 14 runs (80 atoms): 505 to 1,873 s each on 16 vCPUs (AMD EPYC).", "r²SCAN relaxation, in the main cell, 79 runs: 32 to 439 s each on 8 vCPUs (AMD EPYC, Intel Xeon).", "HSE06 band edges, in the primitive cell (10 atoms): 9 s on 32 vCPUs (AMD EPYC).", "r²SCAN band edges, in the primitive cell, 2 runs (10 atoms): 8 to 29 s each on 32 vCPUs (AMD EPYC).", "HSE06 relaxation, in the main cell, 36 runs: 5 to 26 s each on one H100.", "r²SCAN relaxation, in the large cell: 32 s on 32 vCPUs (AMD EPYC).", "r²SCAN relaxation, in the large cell, 8 runs: 6 to 12 s each on one H100.", "PBE0 relaxation, in the main cell, 9 runs: 6 to 12 s each on one H100.", "PBE0 band edges, in the primitive cell (10 atoms): 10 s on 32 vCPUs (AMD EPYC)."]}